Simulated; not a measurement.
{"film": "amorphous InGaZnO₄ (cooled at 270 K/ps)", "defect": "one added H", "method": "Plane-wave PAW DFT in VASP 6.6.1, with the potentials In_d, Ga_d_GW, Zn, O and H, at 450 eV, in a periodic amorphous cell of about 72 metal atoms, made self-consistent at the one k-point (¼, ¼, ¼). Each run begins with a rough one in PBEsol, which in a charged cell gives a BRMIX warning, as it starts from neutral atoms. Every run is a single point at a structure that r²SCAN relaxed in our DFT code, in a cell that a learned potential had quenched. A defect's structure is a minimum from a search about one site. It needn't be the lowest there, nor its charge the stable one. The cell has one defect for about 100 O, and a uniform background cancels any charge. Its O are matched to the perfect film's by the least movement, which also names any vacant site, and a distance from the defect is from the nearest of that site and its H. r²SCAN and LAK are meta-GGAs, and HSE06 is a screened hybrid. A shift is a core electron's binding energy, as XPS sees it, less its element's mean in the perfect cell. An initial-state shift has no hole, and is that of the depth of r²SCAN's 1s level, for the metals too. A shift with the hole comes from the cost in total energy of taking an electron from one atom's O 1s, In 3d, Ga 2p or Zn 2p shell and out of the cell, while the valence electrons relax, without spin, and the atoms and the other core electrons are held. That cost less the 1s level's depth is set against its mean over eight O, or two atoms of that metal, drawn at random from the perfect cell, and the difference is added to the initial-state shift. A defect's cell is aligned with the perfect one on the levels of the half of the atoms that lie furthest from the defect. The atoms described are any hydroxyl's O, the nearest metal to any H on metal and, where electrons are trapped, the nearby metal or pair of metals whose spheres gain most s electrons in r²SCAN. Beside an H, those must also match the metals that hold the electrons in our DFT code. If that leaves no O or no metal, the most changed one is added, which is that within 4 Å whose 1s level the defect moves most, up or down. In, Ga and Zn count as bonded to O within 2.65, 2.35 and 2.5 Å, and to H within 2.45, 2.2 and 2.25, and H to O within 1.3.", "film's_making": "The film is modelled by 8 cubic, periodic and stoichiometric cells of 168 atoms, with no surface and no hydrogen of their own. A learned potential cooled each from a melt, at 270 K/ps from 1,900 to 700 K, at no pressure. r²SCAN relaxed the cells to zero pressure, though a cube keeps a shear stress of about 1 GPa, and aged them: it put a vacancy (neutral, and +2) or a proton at each O, or a hydride beside each metal atom, relaxed, undid that and relaxed again, and kept any form that was over 0.04 eV lower with no O–O or metal–metal bond. A wider search can still find lower ones. A sputtered or ALD film isn't made so, and its structure may differ.", "known_errors": "An initial-state shift can have the wrong sign beside a defect: in our first 450 or so defects, r²SCAN's hole added 0.4 to 1.0 eV at a hydroxyl, and took 0.3 to 1.0 eV from a metal with trapped electrons, 0.2 ± 0.1 from a hydride's metal and 0.1 ± 0.2 from an O beside a vacancy. Beside a charged defect that was alone, with no free carriers, the shifts would be roughly 0.2 eV higher for each positive charge and lower for each negative one, which can be 100% of them, and that isn't added. The few drawn atoms leave the zero of the shifts with a hole unsure by about 0.04 eV, or 8% of a shift of 0.5 eV. In five defects' cells, a cutoff of 600 eV or four k-points moved r²SCAN's shifts by at most 0.01 eV, or 2% of their mean size. Between gases, such shifts were within about 5% of those of PySCF with all electrons, though each metal had only two or three gases. No larger cell was tried, and no second code has repeated a film.", "lab_check": "Against hydroxyls' measured O 1s shifts in eight crystalline hydroxides and oxyhydroxides, r²SCAN's were 14% (0.16 eV) off on average, mostly too small, which passes our bar of 25%. LAK's and HSE06's were 12% off. In amorphous InGaZnO₄, ZnGa₂O₄ and ZnAl₂O₄, seven separations of O 1s from a metal's line, less the same in that metal's own oxide, were 92% (0.23 eV) off in r²SCAN, which misses that bar, though the sources themselves scatter by 0.1 to 0.3 eV. The shifts of metal–metal bonds in GaSe and InSe had the right sign and were 33% too small, but are too few for a test. No shift at a vacancy or a hydride was checked.", "series": "XPS shifts: added H atoms in amorphous InGaZnO₄ (cooled at 270 K/ps)", "cell": {"name": "cell 4, site 121", "atoms_with_no_defect": "In24 Ga24 Zn24 O96", "side_Å": 12.87, "film's_density_g/cm³": 5.75}, "charge": "−1", "hydrogen_is": "H on metal", "atoms_within_4_Å_of_the_defect_or_described_below,_by_their_numbers_in_this_cell,_xyz_in_Å": "H 168: 0.00 0.00 0.00; Zn 62: 0.00 1.04 -1.15; Ga 42: -2.07 -0.21 1.13; Ga 32: 0.19 -2.47 -0.82; O 124: 0.76 -1.31 -2.14; O 151: -1.50 1.47 1.61; O 109: -0.93 -1.02 2.38; O 121: -2.82 -0.56 -0.50; O 82: 1.46 -2.51 0.56; O 125: -1.14 1.23 -2.68; O 116: 0.91 2.77 -1.27; O 76: -1.20 -2.96 0.26; Zn 58: 2.82 -1.28 1.25; Zn 60: 2.62 -0.62 -2.00; In 21: -0.38 0.94 3.29; Zn 54: -0.16 -2.92 2.01; O 114: 3.58 -0.22 -0.22; Zn 71: -1.62 3.22 1.07; In 2: -2.71 -0.11 -2.61; O 135: 2.75 2.33 1.34", "about_this_form": ["This form came from a search for H on metal, which usually isn't the lowest at this charge: in r²SCAN a hydroxyl beside a metal–metal bond is often lower.", "The film doesn't go back once this defect is undone, so its changes include a lasting rearrangement."], "atoms": [{"line": "O 1s of atom 116", "is": "the most changed O within 4 Å", "neighbours_(and_how_many_O_each_metal_has)": "Zn at 1.96 Å (2 O), Zn at 1.97 Å (4 O), In at 2.16 Å (6 O), In at 2.23 Å (5 O)", "from_the_defect_Å": 3.18, "in_the_perfect_film": "Zn at 1.90 Å (3 O), In at 2.08 Å (5 O), In at 2.13 Å (5 O)", "moved_from_there_Å": 0.16, "initial-state_shift_in_r²SCAN_eV": 0.28, "of_which_the_change_from_the_perfect_film_eV": 0.72, "shift_with_the_hole_eV": {"r²SCAN": 0.13, "LAK": 0.13, "HSE06": 0.15}}, {"line": "Zn 2p of atom 62", "is": "the nearest metal to an H on metal", "neighbours": "O at 1.91 and 1.96 Å; H at 1.55 Å; nearest metal Zn at 3.03 Å", "from_the_defect_Å": 1.55, "in_the_perfect_film": "O at 1.94, 1.99, 2.06, 2.09 and 2.37 Å; nearest metal Zn at 2.83 Å", "moved_from_there_Å": 2.58, "initial-state_shift_in_r²SCAN_eV": 0.73, "of_which_the_change_from_the_perfect_film_eV": 0.83, "shift_with_the_hole_eV": {"r²SCAN": 0.37, "LAK": 0.37, "HSE06": 0.34}}], "other_atoms_within_4_Å": {"columns": "the atom (and its neighbours), its distance from the defect in Å, its initial-state shift in r²SCAN, and the change in that from the perfect film, in eV", "rows": ["Ga 42 (4 O, was 5 O) 2.37 -0.34 -0.40", "Ga 32 (4 O) 2.61 0.03 -0.13", "O 124 (Ga2Zn) 2.62 0.28 0.06", "O 151 (InGaZn, was InGaZn2) 2.65 -0.32 -0.31", "O 109 (In2GaZn) 2.75 -0.30 -0.16", "O 121 (InGa2, was InGa2Zn) 2.92 0.01 -0.40", "O 82 (GaZn3) 2.96 -0.01 -0.24", "O 125 (InGaZn) 3.16 -0.45 0.21", "O 76 (GaZn2, was Ga2Zn2) 3.20 -0.28 -0.72", "Zn 58 (4 O) 3.34 0.28 -0.06", "Zn 60 (4 O) 3.35 0.19 0.17", "In 21 (5 O) 3.45 -0.46 -0.23", "Zn 54 (5 O, was 6 O) 3.54 -0.51 -0.16", "O 114 (InZn3) 3.60 -0.07 -0.02", "Zn 71 (4 O) 3.76 -0.22 -0.51", "In 2 (6 O) 3.77 -0.22 -0.04", "O 135 (InZn2) 3.85 -0.84 0.07"]}, "initial-state_shifts_in_r²SCAN_of_the_cell's_96_O": {"mean_change_from_the_perfect_film_of_the_10_within_4_Å_eV": -0.08, "greatest_eV": {"here": 0.68, "at_the_same_sites_in_the_perfect_film": 0.72}, "number_over_+0.8_eV": {"here": 0, "at_the_same_sites_in_the_perfect_film": 0}}, "rough_addition_to_the_shifts_beside_the_defect_if_it_were_alone,_with_no_background_or_free_carriers,_as_a_point_charge_in_the_film's_calculated_static_permittivity_eV": -0.21, "mean_seconds_for_one_hole_on_16_vCPUs,_with_the_last_two_starting_from_r²SCAN's_orbitals": {"the start in PBEsol": 272, "r²SCAN": 448, "LAK": 517, "HSE06": 2444}, "run_times": ["r²SCAN ground state, with core levels and field gradients, in VASP, 2 runs (168 to 169 atoms): 618 to 773 s each on 16 vCPUs (AMD EPYC, Intel Xeon).", "single points with a core hole in r²SCAN, then LAK, then HSE06, in VASP, 2 runs (169 atoms): 3,379 to 3,983 s each on 16 vCPUs (AMD EPYC, Intel Xeon).", "LAK ground state, with core levels and field gradients, in VASP (169 atoms): 887 s on 16 vCPUs (AMD EPYC).", "HSE06 ground state, with core levels and field gradients, in VASP (169 atoms): 3,450 s on 16 vCPUs (AMD EPYC)."]}